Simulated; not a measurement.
{"formula": "ErCo5P3", "space_group": "Pnma", "property": "electric field gradients and quadrupole couplings", "method": {"name": "r²SCAN", "program": "our DFT code", "known_error": "In our tests on 74 crystals, none a known magnet or with a U, 83 quadrupole couplings lay typically 10% from the measured ones, but small ones can be far off, and in four salts with nearly degenerate d orbitals Fe's Mössbauer splittings were mostly 1.6 to 3 times too large."}, "notes": ["The gradients are for atoms at rest. Vzz is the tensor's principal value of largest size. A coupling is the size of eQVzz/h, for the isotope's tabulated quadrupole moment Q (Stone, IAEA, INDC(NDS)-0833, 2021). A site's number counts its element's sites in the structure's order.", "The gradients are those of the magnetic state, whose order, uneven filling of the orbitals or slight distortion can give a site a gradient or an asymmetry that the structure's symmetry forbids. Where it makes a site's atoms differ, the largest is given. An NQR line leaves out the hyperfine field of that order, which would split it.", "In our tests on five metals of lanthanides with 4f in the core, each relaxed in both codes, our DFT code's and VASP's gradients at atoms other than the lanthanide and Pt differed by up to a quarter, and small ones and their asymmetries by more.", "Any hyperfine field from the 4f moments of Er is left out.", "The remaining notes are on the crystal's structure and ground state.", "Er is calculated as trivalent, with its 4f electrons held in the core, so their moment and levels are left out. Its PAW file is pslibrary's, regenerated with an added f projector that was set by agreement with VASP.", "r²SCAN can give a metal moments that are too large, or that the real one lacks, and can choose the wrong order."], "caution": "Some of these results are doubtful; see the notes after them.", "structure": {"cell": {"a": 11.619, "b": 3.635, "c": 10.151}, "sites": [["Er", "4c", 0.202, 0.25, 0.0816], ["Co", "4c", 0.1757, 0.25, 0.7791], ["Co", "4c", 0.198, 0.25, 0.3829], ["Co", "4c", 0.4324, 0.25, 0.967], ["Co", "4c", 0.4872, 0.25, 0.5931], ["Co", "4c", 0.4921, 0.25, 0.2133], ["P", "4c", 0.1134, 0.25, 0.5808], ["P", "4c", 0.3673, 0.25, 0.7702], ["P", "4c", 0.3915, 0.25, 0.398]], "relaxed_in": "r²SCAN", "starting_structure": "a calculated one from the Materials Project"}, "values": {"sites": {"Er": {"Vzz_1e21_V_per_m2": null}, "Co1": {"Vzz_1e21_V_per_m2": 0.91, "asymmetry": 0.13, "Vzz_axis": "towards a neighbouring P", "isotope": "59Co", "quadrupole_coupling_size_MHz": 9.26, "highest_NQR_line_MHz": 1.98}, "Co2": {"Vzz_1e21_V_per_m2": 0.65, "asymmetry": 0.86, "Vzz_axis": "along b", "isotope": "59Co", "quadrupole_coupling_size_MHz": 6.63, "highest_NQR_line_MHz": 1.31}, "Co3": {"Vzz_1e21_V_per_m2": 1.57, "asymmetry": 0.83, "Vzz_axis": "along b", "isotope": "59Co", "quadrupole_coupling_size_MHz": 16.0, "highest_NQR_line_MHz": 3.16}, "Co4": {"Vzz_1e21_V_per_m2": -2.06, "asymmetry": 0.46, "Vzz_axis": "at 42° to its shortest bond (to P)", "isotope": "59Co", "quadrupole_coupling_size_MHz": 20.9, "highest_NQR_line_MHz": 4.38}, "Co5": {"Vzz_1e21_V_per_m2": -2.69, "asymmetry": 0.44, "Vzz_axis": "at 24° to its shortest bond (to P)", "isotope": "59Co", "quadrupole_coupling_size_MHz": 27.3, "highest_NQR_line_MHz": 5.75}, "P1": {"Vzz_1e21_V_per_m2": -3.09, "asymmetry": 0.01}, "P2": {"Vzz_1e21_V_per_m2": -2.24, "asymmetry": 0.27}, "P3": {"Vzz_1e21_V_per_m2": -0.32, "asymmetry": 0.39}}}, "ground_state": {"method": "r²SCAN", "program": "our DFT code", "energy_above_hull_meV_per_atom": 0, "magnetic_order_without_4f_moments": "antiferromagnetic", "kind_of_order_is_decided_in_this_method": false}, "notes_on_the_results": {"notes": ["In 10²¹ V/m², Vzz comes out as −3.85 (asymmetry 0.92) at Er. That isn't given as a value, since the 4f electrons are frozen as a round shell, which leaves out their own gradient.", "By Löwdin's projections, Co3's d orbitals hold 8.04 electrons, and dxy + dx²−y² − (dxz + dyz)/2 − dz² is +0.07, with z along the axis of Vzz; Co4's d orbitals hold 8.00 electrons, and dxy + dx²−y² − (dxz + dyz)/2 − dz² is −0.03, with z along the axis of Vzz; Co5's d orbitals hold 7.89 electrons, and dxy + dx²−y² − (dxz + dyz)/2 − dz² is −0.02, with z along the axis of Vzz. These counts move charge from anions to cations, so they compare only between sites with like neighbours, and to about 0.03 electron. A positive imbalance makes Vzz more positive, but uneven p orbitals, which aren't counted, often outweigh it.", "At P1, P2 and P3, a coarser mesh of k-points may change the gradient by up to a quarter, or by 0.04 × 10²¹ V/m² where it is small.", "Where the asymmetry is near 1, Vzz's sign and axis say little.", "The remaining notes are on the crystal's structure and ground state.", "The magnetic order is undecided, since the lowest states are too close to rank with confidence."]}, "run_times": {"this_property": ["Our DFT code, r²SCAN single point with electric field gradients, 2 runs (36 atoms, spin-polarised): 6.9 min (120 k-points) and 11 min (240 k-points) on 16 vCPUs (Intel Xeon).", "Our DFT code, r²SCAN single point (36 atoms, 240 k-points, spin-polarised): 9.8 min on 16 vCPUs (Intel Xeon).", "Together these used 7.4 vCPU-hours."]}}